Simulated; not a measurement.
{"formula": "CrSO4", "space_group": "Cmcm", "property": "orbital make-up of the electronic states", "method": {"name": "r²SCAN+U (U = 1 eV on Cr), with Löwdin's projections of the states", "program": "our DFT code", "known_error": "In our tests on eleven compounds of Cr to Ni, VASP's U, which acts on other orbitals than our DFT code's, gave the d states 1 to 9 points more of the valence edge, in one made the lowest empty state another band's, and moved the d states' centre up by up to 0.4 eV and the anion's p down by up to 0.6 in the five where those were compared, while another choice of orbitals often changes a share by 10 to 60% of itself."}, "notes": ["Our DFT code projects the states on free atoms' orbitals, made orthogonal by Löwdin's method, and our own script averages over energy, so counts and shares are approximate.", "A shell's centre is the mean energy of the middle 80% of its filled states, over all its element's atoms, and its marks are the means around their 10% and 90% points. Its count includes its share of the bonds, so a formally empty shell has one too.", "What a shell has below the lowest energy that is counted, as in the 2s bands of N, O and F, is left out, so its count can be short.", "Energies are from the valence-band top, and states are counted down to −12 eV. A shell may have gaps between its marks, so its centre is a mean and needn't be a level. Weight in a distant band can pull a mark far out, and the centre too.", "The U lowers the filled states of the shell that it acts on and raises the empty ones, so these figures depend on its size.", "The shares of the highest filled and the lowest empty state are means over any states that are degenerate with them. Those within 0.3 eV can differ, since a flatter band nearby can outweigh that state.", "The rest of the states lies in shells that aren't named, such as most elements' outer s, or in no orbital, as between the atoms. Most metals' empty p shells aren't projected on, so their neighbours' counts and shares take in part of that weight.", "The remaining notes are on the crystal's structure and ground state.", "In our tests on oxides, the gap in r²SCAN with a U missed measured ones by 0.5 eV on average, and was about as often too wide as too narrow.", "r²SCAN+U can choose the wrong magnetic order, or give one to a crystal that really has none."], "caution": "The crystal's structure or ground state is in some doubt; see the notes after the results.", "values": {"filled_shells": {"Cr 3d": {"electrons_per_atom": 4.3, "centre_eV": -1.93, "lower_mark_eV": -6.0, "upper_mark_eV": -0.3}, "S 3p": {"electrons_per_atom": 1.2, "centre_eV": -9.32, "lower_mark_eV": -9.9, "upper_mark_eV": -6.5}, "O 2p": {"electrons_per_atom": 4.7, "centre_eV": -5.87, "lower_mark_eV": -9.6, "upper_mark_eV": -3.6}}, "shares_within_0.3_eV_of_the_valence_band_top_percent": {"Cr 3d": 78, "O 2p": 16, "S 3p": 1, "the rest": 6}, "shares_within_0.3_eV_of_the_conduction_band_bottom_percent": {"Cr 3d": 77, "O 2p": 4, "S 3p": 4, "the rest": 15}, "shares_of_the_highest_filled_state_percent": {"Cr 3d": 76, "O 2p": 19, "the rest": 5}, "shares_of_the_lowest_empty_state_percent": {"Cr 3d": 78, "S 3p": 4, "O 2p": 1, "the rest": 16}}, "structure": {"cell": {"a": 5.327, "b": 7.965, "c": 6.819}, "sites": [["Cr", "4a", 0, 0, 0], ["S", "4c", 0, 0.3466, 0.25], ["O", "8f", 0, 0.2446, 0.0705], ["O", "8g", 0.2279, 0.4549, 0.25]], "relaxed_in": "r²SCAN+U (U = 1 eV on Cr)", "starting_structure": "a calculated one from the Open Quantum Materials Database"}, "ground_state": {"method": "r²SCAN+U", "program": "our DFT code", "energy_above_hull_meV_per_atom": 150, "magnetic_order": "antiferromagnetic"}, "notes_on_the_results": {"notes": ["The remaining notes are on the crystal's structure and ground state.", "Another structure of this formula, one from the Materials Project in space group Pnma, lies 18 meV per atom below the crystal.", "In rougher runs, whose k-points may differ, another magnetic order lies only 0.2 meV per Cr above the one that is given, and has a gap in r²SCAN+U that is about 0.5 eV wider.", "The electrons with a U may settle in several states, and this is the lowest that a search found in this cell."]}, "run_times": {"this_property": ["Our DFT code, r²SCAN+U single point with density of states (24 atoms, 80 k-points, 616-point k-mesh for the density of states, spin-polarised): 40 s on 16 vCPUs (AMD EPYC)."]}}